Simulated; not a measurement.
{"formula": "Rh4SiSb3", "space_group": "Pm", "property": "optical response and colour of a metal", "method": {"name": "r²SCAN", "program": "dft", "known_error": "In our tests on 21 metals, its reflectance near 633 nm missed the measured one by 4 percentage points in the median, but by 19 to 28 in copper, TiN and AuAl₂, and in an earlier test by 38 in VN."}, "notes": ["The spectrum is that of independent particles, without local fields or spin–orbit coupling. The free electrons' damping isn't calculated, but taken as 0.1 eV. The transitions between bands are smeared by 0.1 eV, and their lifetimes, which would smooth peaks and dips, are left out.", "A reflectance is a flat surface's at normal incidence, and the colour is that of its mirror reflection in daylight. They and ε are means over polarisations. The film is free-standing and has that mean ε, and the sunlight is AM1.5G. The sphere is far smaller than the wavelength, and a value for a range is a mean over photon energy.", "The lowest plasmon is taken as the first energy at which ε₁ rises through zero with an ε₂ under 2, or under 5 if that zero is sharp. The strongest peak of energy loss can lie far higher. Over 8 eV ε₁ often grazes zero, so the plasmon can be many eV wide, and another zero could have counted. Its energy hasn't been tested against measurement."], "structure": {"cell": {"a": 5.825, "b": 3.773, "c": 6.364, "beta": 90.47}, "sites": [["Rh", "1a", 0, 0, 0], ["Rh", "1a", 0.4854, 0, 0.8687], ["Rh", "1b", 0.0049, 0.5, 0.366], ["Rh", "1b", 0.4778, 0.5, 0.4581], ["Si", "1a", 0.2849, 0, 0.2666], ["Sb", "1a", 0.789, 0, 0.5794], ["Sb", "1b", 0.1823, 0.5, 0.7656], ["Sb", "1b", 0.6766, 0.5, 0.0902]], "relaxed_in": "r²SCAN", "starting_structure": "a calculated one from the Open Quantum Materials Database"}, "values": {"unscreened_plasma_energy_of_free_electrons_eV": 3.31, "least_unscreened_plasma_energy_over_polarisations_eV": 2.8, "polarisation_of_plasmon_and_onset": "in the direction in which the crystal conducts best", "lowest_plasmon_eV": 19.36, "interband_onset_eV": null, "reflectance_percent": {"450 nm": 47, "550 nm": 51, "633 nm": 50, "650 nm": 50}, "permittivity_at_633_nm": {"ε1": 11, "ε2": 21}, "interband_ε2": {"0.5 eV": 22, "0.75 eV": 13, "1 eV": 14, "1.25 eV": 17, "1.5 eV": 18, "2 eV": 22, "3 eV": 15, "5 eV": 12}, "colour_CIELAB": {"L*": 77, "a*": -1, "b*": 4, "C*": 4}, "sunlight_absorbed_by_an_opaque_piece_percent": 51, "daylight_through_a_10_nm_film_percent": 22, "width_of_hyperbolic_range_eV": 0.0, "absorption_of_a_small_sphere_in_water_um2_per_um3": {"400 to 700 nm": 12, "700 to 1350 nm": 4.0}, "mean_interband_ε2_from_800_to_2500_nm": 16}, "ground_state": {"method": "r²SCAN", "program": "dft", "energy_above_hull_meV_per_atom": 59, "magnetic_order": "none"}, "notes_on_the_results": {"notes": ["The free electrons' plasma energy is 3.31 eV (4.0 along b, 3.0 along c and 2.8 perpendicular to the bc plane). The plasmon is given for light polarised in the direction in which the crystal conducts best. That polarisation's ε₁ first rises through zero at 0.89 eV, but with an ε₂ of 20 that is too damped to count as a plasmon. The lowest zero that is sharp, or has little loss, is the plasmon at 19.36 eV.", "Up to 8 eV, the mean ε₂ of the transitions between bands has a local peak of 22 at 2.0 eV. For light polarised in the direction in which the crystal conducts best, the ε₂ of the transitions between bands is already over 1 at 0.3 eV, the lowest energy that is looked at, so no onset is given. A clear window, in which it stays under 1 just above the plasmon, is looked for only where the plasmon lies under 5 eV.", "At 633 nm, depending on the polarisation, the reflectance runs from 46 to 53%, a contrast of 7 points.", "The absorption of a small sphere of it in water has no strong, clear peak between 0.5 and 5 eV, but rises to 38 μm² per μm³ by 5 eV. The sphere's plasmon needs ε₁ near −3.5 and a small ε₂.", "From 5.09 eV to 5.40 eV, ε₁ is negative for one polarisation and positive for another, and that is the widest of several such stretches. But to count as hyperbolic it has to be larger in size than ε₂ in both, and no such range is 0.05 eV wide. Within that stretch it comes nearest at 5.21 eV, where ε is −0.85 + 12i along b and 0.93 + 13i at 4° from c."]}, "run_times": {"this_property": ["r²SCAN single point with independent-particle optics (8 atoms, 432 k-points, 216-point k-mesh for the optics, 121 bands, k·p interpolation between the k-points): 2.2 min on 4 vCPUs (AMD EPYC)."]}}